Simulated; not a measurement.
{"formula": "CaIF", "space_group": "P4/nmm", "property": "effective masses", "method": {"name": "r²SCAN+rVV10 without spin–orbit coupling or phonons, as the bare bands' conductivity masses, averaged over each edge's carriers at 300 K", "program": "The DFT code and BoltzTraP2 26.3.1", "known_error": "In our tests against HSE06 with spin–orbit coupling, r²SCAN's mean masses were 8% off for the electrons of 12 semiconductors and 13% off for the holes of nine, which were mostly too light."}, "notes": ["A carrier's mass is the harmonic mean over directions.", "The distance to the next band is the least at one k-point, among the states within 0.1 eV of the edge.", "Spin–orbit coupling on its heavy atoms can change the masses markedly.", "Values are capped at 50 mₑ. A heavier mass is only rough, and the interpolation's noise can make it far too light.", "Coordinates of k are in the reciprocal axes of the conventional cell.", "The remaining notes are on the crystal's structure and ground state.", "The gap of a halide in r²SCAN+rVV10 is typically 25 to 35% too narrow, by our tests.", "With spin–orbit coupling a gap in r²SCAN+rVV10 is usually too narrow, so it needn't be nearer the real one than the gap without."], "caution": "Some of these results are doubtful; see the notes after them.", "structure": {"origin_choice": 2, "cell": {"a": 3.989, "c": 8.998}, "sites": [["Ca", "2c", 0.25, 0.25, 0.139], ["I", "2c", 0.25, 0.25, 0.6789], ["F", "2a", 0.75, 0.25, 0]], "relaxed_in": "r²SCAN+rVV10", "starting_structure": "a calculated one, made by putting other elements into a structure from the Materials Project or the Crystallography Open Database and relaxing it with the learned potential PET-OMat"}, "values": {"electron_mass_mₑ": 1.2, "electron_masses_by_direction_mₑ": {"in the ab plane": 1.2, "along c": 1.1}, "electron_density_of_states_mass_mₑ": 1.6, "effective_density_of_conduction_states_at_300_K_per_cm3": 4.9e+19, "conduction_bottom_at": "Γ", "distance_to_the_next_conduction_band_eV": 0.0, "hole_mass_mₑ": 0.88, "hole_masses_by_direction_mₑ": {"in the ab plane": 0.59, "along c": "over 50"}, "hole_density_of_states_mass_mₑ": 7.5, "effective_density_of_valence_states_at_300_K_per_cm3": 5.2e+20, "valence_top_at": "near k = (0.38, 0, 0)", "distance_to_the_next_valence_band_eV": 0.0}, "ground_state": {"method": "r²SCAN+rVV10", "program": "dft", "energy_above_hull_meV_per_atom": 0, "magnetic_order": "none"}, "notes_on_the_results": {"notes": ["Holes, whose edge lies at a point near k = (0.38, 0, 0): 0.59 mₑ in the ab plane and 150 along c, with a harmonic mean of 0.88. Their density-of-states mass, with all bands and valleys, is 7.50 mₑ. At the edge's own wavevector, the next band lies 0.14 eV lower. Among the states within 0.1 eV of the edge, that vertical distance falls to zero.", "With spin–orbit coupling the valence top is at Γ, so the holes' masses may differ from these."]}, "run_times": {"this_property": ["r²SCAN+rVV10 single point with band energies (6 atoms, 64 k-points, bands at 50 k-points): 5 s on 4 vCPUs (AMD EPYC).", "r²SCAN+rVV10 single point with band energies, 5 runs (6 atoms, 64 k-points): from 6 s (bands at 251 k-points) to 8 s (bands at 320 k-points) on 16 vCPUs (AMD EPYC), summing to 34 s.", "BoltzTraP2, band interpolation and Boltzmann transport (6 atoms, 7 bands, 741 irreducible k-points): 25 s on 4 vCPUs (Intel Xeon).", "Together these used 11 vCPU-minutes."]}}